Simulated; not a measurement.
{"formula": "Pa2InSb3", "space_group": "P-4m2", "property": "relaxed structure and formation energy", "method": {"name": "r²SCAN+rVV10", "program": "dft", "known_error": "On compounds of Pa to Cm in our tests, with or without rVV10, it missed over 50 measured formation enthalpies by 0.07 to 0.08 eV per atom and 147 volumes by 2.2% on average. Its competing phases and elements may have used any of our builds. Put on one zero, their energies agreed within 0.13 meV per atom in nine of ten, but about one magnetic run in fifty ended in another state."}, "notes": ["A learned potential took the relaxation's first steps, and DFT finished it. No distortion of lower symmetry was looked for, except any that an order of spins or orbitals brings, so the crystal may be unstable against one.", "The values with spin–orbit coupling rest on a further run, with no atom moved. All the others leave it out. With Pa to Cm we haven't tested the coupling's effect on the formation energy against measurement, and it can differ much between functionals and between programs.", "The hull is built from a list of measured and predicted phases of these elements, in the same method. Most of those were relaxed by a learned potential and then loosely by DFT, which in a few left the potential's cell as it was.", "In our tests the cohesive energies of Th to Cm missed by up to 1 eV per atom.", "The states at the Fermi level are averaged over about 0.1 eV.", "A label such as Sb1 counts that element's sites, in the structure's order.", "Our list of phases has no other structure of this formula, so none was compared.", "Few compounds of Pa have been made, so a missing competing phase is likelier than usual.", "Protactinium has no stable isotope, so this crystal is radioactive.", "DFT can miss strong correlation in the 5f bands of protactinium, so the real states at the Fermi level may be quite different."], "caution": "Some of these results are doubtful; see the notes after them.", "values": {"formation_energy_eV_per_atom": -0.566, "energy_above_hull_meV_per_atom": 0, "cohesive_energy_eV_per_atom": 4.69, "band_gap_eV": 0.0, "states_at_fermi_level_per_eV_per_atom": 0.5, "unenhanced_sommerfeld_coefficient_mJ_per_K2_per_mol_of_atoms": 1.18, "density_g_per_cm3": 9.73, "volume_Å3_per_atom": 26.8, "magnetic_order": "none", "formation_energy_with_spin_orbit_eV_per_atom": -0.597, "band_gap_with_spin_orbit_eV": 0.0, "states_at_fermi_level_with_spin_orbit_per_eV_per_atom": 0.62, "dimensions_of_bonding": 3, "is_polar": false, "nearest_neighbours_Å": {"In–Sb": 3.04, "Pa–Sb": 3.1}, "neighbours": {"Pa": "7 Sb (4 at 3.10, 1 at 3.14 and 2 at 3.28 Å) and 2 In at 3.28 Å", "In": "4 Sb at 3.04 Å and 4 Pa at 3.28 Å", "Sb1": "4 In at 3.04 Å and 4 Pa at 3.28 Å", "Sb2": "5 Pa (4 at 3.10 and 1 at 3.14 Å) [square pyramid]"}, "shortest_distances_of_other_pairs_Å": {"Sb–Sb": 3.78}, "lowest_mixture_of_other_formulas": [{"formula": "PaSb2", "space_group": "P4/nmm", "share_of_atoms": 0.583, "formation_energy_eV_per_atom": -0.632, "structure_is_from": "the Materials Project"}, {"formula": "PaIn3", "space_group": "Pm-3m", "share_of_atoms": 0.222, "formation_energy_eV_per_atom": -0.247, "structure_is_from": "the Materials Project"}, {"formula": "Pa3Sb4", "space_group": "I-43d", "share_of_atoms": 0.194, "formation_energy_eV_per_atom": -0.649, "structure_is_from": "the Materials Project"}], "energy_above_that_mixture_meV_per_atom": -17}, "structure": {"cell": {"a": 4.292, "c": 8.728}, "sites": [["Pa", "2g", 0, 0.5, 0.2839], ["In", "1a", 0, 0, 0], ["Sb", "1b", 0.5, 0.5, 0], ["Sb", "2g", 0, 0.5, 0.6433]], "relaxed_in": "r²SCAN+rVV10", "before_relaxation": {"source": "a calculated one from the Open Quantum Materials Database", "space_group": "P-4m2", "cell": {"a": 4.327, "c": 8.705}, "sites": [["Pa", "2g", 0, 0.5, 0.2869], ["In", "1a", 0, 0, 0], ["Sb", "1b", 0.5, 0.5, 0], ["Sb", "2g", 0, 0.5, 0.6477]]}}, "notes_on_the_results": {"notes": ["The formation energy is relative to tetragonal Pa, fcc In and rhombohedral Sb.", "The relaxed crystal is itself among the listed phases, one from Alexandria.", "No state is clearly lower than this one, of those found from eight collinear starts."]}, "run_times": {"relaxation_and_ground_state": ["The learned potential PET-MAD, first guess at the structure, which DFT may not use (6 atoms): 15 s on 4 vCPUs (AMD EPYC).", "r²SCAN+rVV10 single point, 10 runs: from 9 s (6 atoms, 192 k-points, light settings) to 37 s (6 atoms, 192 k-points, spin-polarised, light settings) on 4 vCPUs (Intel Xeon), summing to 3.5 min.", "r²SCAN+rVV10 single point, 3 runs (12 atoms, spin-polarised): from 8 s (96 k-points, light settings) to 54 s (256 k-points) on 16 vCPUs, summing to 70 s.", "r²SCAN+rVV10 relaxation, 2 runs (6 atoms, 216 k-points, spin-polarised, 6 steps): 24 to 25 s each on 16 vCPUs (Intel Xeon).", "r²SCAN+rVV10 single point with band energies (6 atoms, 294 k-points, bands at 144 k-points): 11 s on 16 vCPUs (Intel Xeon).", "r²SCAN+rVV10 single point with density of states (6 atoms, 128 k-points, 1,024-point k-mesh for the density of states): 30 s on 4 vCPUs (Intel Xeon).", "r²SCAN+rVV10+SOC single point with density of states (6 atoms, 128 k-points, 1,024-point k-mesh for the density of states): 23 s on 16 vCPUs (Intel Xeon).", "Together these used 58 vCPU-minutes."]}}